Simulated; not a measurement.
{"formula": "GeSiTe3", "space_group": "P-31m", "property": "plasma frequency and Fermi velocity", "method": {"name": "r²SCAN+rVV10", "program": "The DFT code and BoltzTraP2 26.3.1", "known_error": "In our tests on 28 metals, its plasma frequencies missed the measured ones by 13% in the median and were mostly too high, most of all in the magnets Fe and FeSn, at 1.7 and 2.6 times the measured."}, "notes": ["BoltzTraP2 interpolated the bands from 116 irreducible k-points. The sums over the Fermi surface are at 300 K, without spin–orbit coupling. The plasma frequency is Drude's, unscreened. All electrons are taken to have one mean free path λ, which isn't calculated. Correlations that make electrons heavier are left out."], "structure": {"cell": {"a": 6.88, "c": 7.075}, "sites": [["Ge", "2c", "1/3", "2/3", 0], ["Si", "2e", 0, 0, 0.1633], ["Te", "6k", 0.3491, 0, 0.2658]], "relaxed_in": "r²SCAN+rVV10", "starting_structure": "a calculated one from the Open Quantum Materials Database"}, "values": {"plasma_frequency_eV": 2.73, "rms_fermi_velocity_1e5_m_per_s": 4.05, "resistivity_times_mean_free_path_1e-16_ohm_m2": 32.6, "lowest_plasma_frequency_eV": 2.28, "highest_plasma_frequency_eV": 2.92, "resistivity_times_mean_free_path_along_best_axis_1e-16_ohm_m2": 31.0, "resistivity_times_mean_free_path_along_worst_axis_1e-16_ohm_m2": 36.6}, "ground_state": {"method": "r²SCAN+rVV10", "program": "dft", "energy_above_hull_meV_per_atom": 10, "magnetic_order": "none"}, "notes_on_the_results": {"notes": ["The plasma frequency is 2.92 eV in the ab plane and 2.28 along c, with a root mean square of 2.73.", "The resistivity times λ is 31.0 × 10⁻¹⁶ Ω m² in the ab plane and 36.6 along c, with a harmonic mean of 32.6."]}, "run_times": {"this_property": ["r²SCAN+rVV10 single point with band energies, 3 runs (10 atoms, 192 k-points): from 9 s (bands at 44 k-points) to 26 s (bands at 320 k-points) on 16 vCPUs, summing to 47 s.", "BoltzTraP2, band interpolation and Boltzmann transport, 2 runs (10 atoms, 4 bands): 4 s (44 irreducible k-points) and 4 s (116 irreducible k-points) on 4 vCPUs (Intel Xeon).", "Together these used 13 vCPU-minutes."]}}